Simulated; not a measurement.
{"series": "Core levels after a step on Si₀.₅Ge₀.₅(100)-(2×1), with one H on each dimer atom: M(NMe₂)₄ binds at Si–H and loses NMe₂ as HNMe₂", "what_changes": "the central atom M", "about": "These values are gathered from the members' own records, and the series may have further members that aren't given here. A pair of members is compared in the methods that have both. The methods disagree on it if two put it in opposite orders, each by more than any stated margin, and it's otherwise too close to tell if one is within that margin. Signs are counted likewise. A percentage is null where the mean size is within the margin. Agreement between methods doesn't show that they're right.", "quantities": [{"quantity": "N 1s binding energy from the clean face's vacuum level, in eV", "methods_and_checks": ["Plane-wave PAW DFT in VASP 6.6.1, as the difference of total energies with and without a core hole, corrected on a surface for the hole's periodic images. Each functional takes the same structure, which r²SCAN+rVV10 in our DFT code relaxed, mostly from a learned potential's proposal. Each element's binding energies are tied to one measured line, so the functionals' agreement on their size shows little, and it's their changes between members that test them. The runs have a frozen core, and on our test molecules r²SCAN's 2p shifts of Al, Si, P and S were on average 6 to 7% larger than all-electron PySCF's, by up to 0.6 eV, and some metals' were off by as large a share or more. A small shift whose initial- and final-state parts nearly cancel can be off by a larger one. A member with unlike atoms of an element gives the sort that its note names. Unless the quantity names an element, that atom can be of another element from one member to the next, as the one that binds comes first. Outside metals each face has its own zero, its vacuum level, so a change of binding energy between faces includes that of their potentials, and spectra wouldn't show it as it stands. Members can differ in their site and coverage, and their own records have the known errors."], "members": [{"member": "Hf", "note": "1s of N in C6H18HfN3, bonded to 2 C and Hf; its sort is unchecked against measurements", "r²SCAN": 402.84, "HSE06": 402.86, "PBEsol": 402.99}, {"member": "Sn", "note": "1s of N in C6H18N3Sn, bonded to 2 C and Sn; its sort is unchecked against measurements", "r²SCAN": 402.02, "HSE06": 402.05, "PBEsol": 402.18}, {"member": "Ti", "note": "1s of N in C6H18N3Ti, bonded to 2 C and Ti; its sort is unchecked against measurements", "r²SCAN": 402.88, "HSE06": 402.91, "PBEsol": 403.04}, {"member": "Zr", "note": "1s of N in C6H18N3Zr, bonded to 2 C and Zr; its sort is unchecked against measurements", "r²SCAN": 402.85, "HSE06": 402.86, "PBEsol": 403.01}], "agreement": {"margin": 0.1, "all methods": {"on_each_member's_sign": {"agree": 4, "disagree": 0}, "on_each_pair's_order": {"agree": 3, "disagree": 0, "too_close_to_tell": 3}}, "HSE06 against r²SCAN": {"on_each_member's_sign": {"agree": 4, "disagree": 0}, "on_each_pair's_order": {"agree": 3, "disagree": 0, "too_close_to_tell": 3}, "mean_difference": 0.0225, "mean_absolute_difference_as_percent_of_the_mean_size": 0.0, "mean_absolute_difference_in_changes_between_members_as_percent_of_their_mean_size": 2.7}, "PBEsol against r²SCAN": {"on_each_member's_sign": {"agree": 4, "disagree": 0}, "on_each_pair's_order": {"agree": 3, "disagree": 0, "too_close_to_tell": 3}, "mean_difference": 0.158, "mean_absolute_difference_as_percent_of_the_mean_size": 0.0, "mean_absolute_difference_in_changes_between_members_as_percent_of_their_mean_size": 1.2}}}, {"quantity": "C 1s binding energy from the clean face's vacuum level, in eV", "methods_and_checks": ["Plane-wave PAW DFT in VASP 6.6.1, as the difference of total energies with and without a core hole, corrected on a surface for the hole's periodic images. Each functional takes the same structure, which r²SCAN+rVV10 in our DFT code relaxed, mostly from a learned potential's proposal. Each element's binding energies are tied to one measured line, so the functionals' agreement on their size shows little, and it's their changes between members that test them. The runs have a frozen core, and on our test molecules r²SCAN's 2p shifts of Al, Si, P and S were on average 6 to 7% larger than all-electron PySCF's, by up to 0.6 eV, and some metals' were off by as large a share or more. A small shift whose initial- and final-state parts nearly cancel can be off by a larger one. A member with unlike atoms of an element gives the sort that its note names. Unless the quantity names an element, that atom can be of another element from one member to the next, as the one that binds comes first. Outside metals each face has its own zero, its vacuum level, so a change of binding energy between faces includes that of their potentials, and spectra wouldn't show it as it stands. Members can differ in their site and coverage, and their own records have the known errors."], "members": [{"member": "Hf", "note": "1s of C in C6H18HfN3, bonded to 3 H and N; its sort is unchecked against measurements", "r²SCAN": 290.81, "HSE06": 290.81, "PBEsol": 290.76}, {"member": "Sn", "note": "1s of C in C6H18N3Sn, bonded to 3 H and N; its sort is unchecked against measurements", "r²SCAN": 289.83, "HSE06": 289.81, "PBEsol": 289.81}, {"member": "Ti", "note": "1s of C in C6H18N3Ti, bonded to 3 H and N; its sort is unchecked against measurements", "r²SCAN": 290.28, "HSE06": 290.29, "PBEsol": 290.21}, {"member": "Zr", "note": "1s of C in C6H18N3Zr, bonded to 3 H and N; its sort is unchecked against measurements", "r²SCAN": 290.89, "HSE06": 290.89, "PBEsol": 290.85}], "agreement": {"margin": 0.1, "all methods": {"on_each_member's_sign": {"agree": 4, "disagree": 0}, "on_each_pair's_order": {"agree": 5, "disagree": 0, "too_close_to_tell": 1}}, "HSE06 against r²SCAN": {"on_each_member's_sign": {"agree": 4, "disagree": 0}, "on_each_pair's_order": {"agree": 5, "disagree": 0, "too_close_to_tell": 1}, "mean_difference": -0.0025, "mean_absolute_difference_as_percent_of_the_mean_size": 0.0, "mean_absolute_difference_in_changes_between_members_as_percent_of_their_mean_size": 2.4}, "PBEsol against r²SCAN": {"on_each_member's_sign": {"agree": 4, "disagree": 0}, "on_each_pair's_order": {"agree": 5, "disagree": 0, "too_close_to_tell": 1}, "mean_difference": -0.045, "mean_absolute_difference_as_percent_of_the_mean_size": 0.0, "mean_absolute_difference_in_changes_between_members_as_percent_of_their_mean_size": 4.3}}}, {"quantity": "shift from the substrate's own line, of a surface atom that the species has changed, in eV", "methods_and_checks": ["Plane-wave PAW DFT in VASP 6.6.1, as the difference of total energies with and without a core hole, corrected on a surface for the hole's periodic images. Each functional takes the same structure, which r²SCAN+rVV10 in our DFT code relaxed, mostly from a learned potential's proposal. Each element's binding energies are tied to one measured line, so the functionals' agreement on their size shows little, and it's their changes between members that test them. The runs have a frozen core, and on our test molecules r²SCAN's 2p shifts of Al, Si, P and S were on average 6 to 7% larger than all-electron PySCF's, by up to 0.6 eV, and some metals' were off by as large a share or more. A small shift whose initial- and final-state parts nearly cancel can be off by a larger one. A member with unlike atoms of an element gives the sort that its note names. Unless the quantity names an element, that atom can be of another element from one member to the next, as the one that binds comes first. Outside metals each face has its own zero, its vacuum level, so a change of binding energy between faces includes that of their potentials, and spectra wouldn't show it as it stands. Members can differ in their site and coverage, and their own records have the known errors."], "members": [{"member": "Hf", "note": "2p3/2 of surface Si bonded to Si and 2 Ge, and to Hf of the species; its sort is unchecked against measurements", "r²SCAN": -0.43, "HSE06": -0.38, "PBEsol": -0.38}, {"member": "Sn", "note": "2p3/2 of surface Si bonded to 2 Si and Ge, and to Sn of the species; its sort is unchecked against measurements", "r²SCAN": 0.05, "HSE06": 0.1, "PBEsol": 0.06}, {"member": "Ti", "note": "2p3/2 of surface Si bonded to Si and 2 Ge, and to Ti of the species; its sort is unchecked against measurements", "r²SCAN": -0.41, "HSE06": -0.36, "PBEsol": -0.36}, {"member": "Zr", "note": "2p3/2 of surface Si bonded to Si and 2 Ge, and to Zr of the species; its sort is unchecked against measurements", "r²SCAN": -0.42, "HSE06": -0.38, "PBEsol": -0.37}], "agreement": {"margin": 0.1, "all methods": {"on_each_member's_sign": {"agree": 3, "disagree": 0, "too_close_to_tell": 1}, "on_each_pair's_order": {"agree": 3, "disagree": 0, "too_close_to_tell": 3}}, "HSE06 against r²SCAN": {"on_each_member's_sign": {"agree": 3, "disagree": 0, "too_close_to_tell": 1}, "on_each_pair's_order": {"agree": 3, "disagree": 0, "too_close_to_tell": 3}, "mean_difference": 0.0475, "mean_absolute_difference_as_percent_of_the_mean_size": 14.5, "mean_absolute_difference_in_changes_between_members_as_percent_of_their_mean_size": 2.1}, "PBEsol against r²SCAN": {"on_each_member's_sign": {"agree": 3, "disagree": 0, "too_close_to_tell": 1}, "on_each_pair's_order": {"agree": 3, "disagree": 0, "too_close_to_tell": 3}, "mean_difference": 0.04, "mean_absolute_difference_as_percent_of_the_mean_size": 12.2, "mean_absolute_difference_in_changes_between_members_as_percent_of_their_mean_size": 8.3}}}]}